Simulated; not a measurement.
{"formula": "VNi9Al2", "space_group": "P4/mmm", "property": "magnetic moments under pressure", "method": {"name": "r²SCAN, from cells of slightly less and more volume with the shape and atoms relaxed, at 0 K", "program": "dft", "known_error": "In our tests of r²SCAN on three strongly magnetic metals, the net moment's fall with pressure was within 12% of the measured one in two of them, but three times too small in YFe₂, and in 29 crystals whose d ln m/d ln V was 1 or more, another meta-GGA found no magnetic order in half, and typically differed by a factor of two in the rest."}, "caution": "The crystal's structure or ground state is in some doubt; see the notes after the results.", "values": {"log_moment_slope_with_log_volume": 1.82, "hydrostatic_bulk_modulus_GPa": 215}, "structure": {"cell": {"a": 3.526, "c": 10.514}, "sites": [["V", "1a", 0, 0, 0], ["Ni", "1c", 0.5, 0.5, 0], ["Ni", "2e", 0, 0.5, 0.5], ["Ni", "2h", 0.5, 0.5, 0.3324], ["Ni", "4i", 0, 0.5, 0.1631], ["Al", "2g", 0, 0, 0.3349]], "relaxed_in": "r²SCAN", "starting_structure": "a calculated one from the Materials Project"}, "ground_state": {"method": "r²SCAN", "program": "dft", "energy_above_hull_meV_per_atom": 0, "magnetic_order": "ferrimagnetic", "kind_of_order_is_decided_in_this_method": false}, "notes_on_the_results": {"notes": ["With 2% less and more volume (steps of 0.02 in ln V), and the shape and atoms relaxed, in the same magnetic order, the pressure changes by +4.50 and −4.10 GPa, which is a bulk modulus of 215 GPa. Each 1% of volume changes a by 0.34% and c by 0.33%.", "The integral of the spin density's size, which is 0.13 μB per atom, changes by −3.50% when squeezed and by +3.77% when stretched, so d ln m/d ln V is 1.82. The net moment changes by −0.010 and +0.010 μB per formula unit.", "The remaining notes are on the crystal's structure and ground state.", "The magnetic order is undecided, since the lowest states are too close to rank with confidence. DFT often gives a metal weak moments that the real one lacks, so this one's may not be real."]}, "run_times": {"this_property": ["r²SCAN relaxation in a fixed cell, 5 runs (12 atoms, 726 k-points, spin-polarised): from 24 s (1 step) to 48 s (3 steps) on 16 vCPUs (Intel Xeon), summing to 3.1 min."]}}